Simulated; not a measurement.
{"formula": "IrZn6", "space_group": "Fm-3m", "property": "Bader charges", "method": {"name": "r²SCAN, with Bader's analysis of the density", "program": "our DFT code", "known_error": "In our tests on over 100 crystals, our DFT code's and VASP's mean charges of an element differed by 0.01 e in the median, and by about 0.3 e at most, in perchlorates, where our DFT code's match a calculation with all the electrons."}, "notes": ["A Bader charge is not an oxidation state: in a salt it's usually smaller, and in an alloy it also counts how the atoms share the space.", "Our own script averages the atoms' charges, and gives any maximum of the density on a bond between two like atoms of a non-metal or metalloid to those atoms.", "Electrons between the atoms, as in an electride, count as an atom's unless the density has a maximum there.", "The values leave out spin–orbit coupling."], "caution": "The crystal's structure or ground state is in some doubt; see the notes after the results.", "values": {"mean_charges_e": {"Ir": -1.12, "Zn": 0.19}, "mean_basin_volumes_Å3": {"Ir": 20.0, "Zn": 14.1}}, "structure": {"cell": {"a": 7.479}, "sites": [["Ir", "4a", 0, 0, 0], ["Zn", "24d", 0, 0.25, 0.25]], "relaxed_in": "r²SCAN", "starting_structure": "a calculated one from the Open Quantum Materials Database"}, "ground_state": {"method": "r²SCAN", "program": "our DFT code", "energy_above_hull_meV_per_atom": 49, "magnetic_order": "none"}, "notes_on_the_results": {"notes": ["The remaining notes are on the crystal's structure and ground state.", "Another structure of this formula, one from Alexandria in space group Cmmm, lies 24 meV per atom below the crystal."]}, "run_times": {"this_property": ["Our DFT code, r²SCAN single point with Bader charges (7 atoms, 1,024 k-points): 12 s on 4 vCPUs (Intel Xeon)."]}}